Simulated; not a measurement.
{"formula": "Ti12Zn3Sb", "space_group": "Pmmm", "property": "relaxed structure and formation energy", "method": {"name": "r²SCAN", "program": "dft", "known_error": "On alloys and other crystals with few anions or none in our tests, it missed measured formation enthalpies by 0.05 eV per atom and volumes by 1.5% on average. Its competing phases and elements may have used any of our builds. Put on one zero, their energies agreed within 0.13 meV per atom in nine of ten, but about one magnetic run in fifty ended in another state."}, "notes": ["A learned potential took the relaxation's first steps, and DFT finished it. No distortion of lower symmetry was looked for, except any that an order of spins or orbitals brings, so the crystal may be unstable against one.", "The values with spin–orbit coupling rest on a further run, with no atom moved and the spins started along c. All the others leave it out.", "The hull is built from a list of measured and predicted phases of these elements, in the same method. Most of those were relaxed by a learned potential and then loosely by DFT, which in a few left the potential's cell as it was.", "In our tests the cohesive energies of 22 transition metals missed by 0.4 eV per atom on average, and a compound carries its elements' errors in proportion.", "The states at the Fermi level are averaged over about 0.1 eV.", "A label such as Ti1 counts that element's sites, in the structure's order.", "The formation energy is relative to ω-Ti (lower in r²SCAN than its usual form), hcp Zn and rhombohedral Sb.", "Our list of phases has no other structure of this formula, so none was compared."], "caution": "Some of these results are doubtful; see the notes after them.", "values": {"formation_energy_eV_per_atom": -0.194, "energy_above_hull_meV_per_atom": 19, "cohesive_energy_eV_per_atom": 4.14, "band_gap_eV": 0.0, "states_at_fermi_level_per_eV_per_atom": 0.73, "unenhanced_sommerfeld_coefficient_mJ_per_K2_per_mol_of_atoms": 1.72, "density_g_per_cm3": 5.61, "volume_Å3_per_atom": 16.51, "magnetic_order": "antiferromagnetic", "kind_of_order_is_decided_in_this_method": false, "net_moment_μB_per_formula_unit": 0.0, "formation_energy_with_spin_orbit_eV_per_atom": -0.194, "band_gap_with_spin_orbit_eV": 0.0, "states_at_fermi_level_with_spin_orbit_per_eV_per_atom": 0.73, "dimensions_of_bonding": 3, "is_polar": false, "nearest_neighbours_Å": {"Ti–Ti": 2.48, "Ti–Zn": 2.81, "Ti–Sb": 2.87}, "neighbours": {"Ti1 and Ti3": "10 Ti (2 at 2.48 to 2.55 and 8 at 3.07 to 3.11 Å) and 4 Zn at 2.82 to 2.87 Å", "Ti2 and Ti4": "10 Ti (2 at 2.48 to 2.71 and 8 at 3.11 to 3.17 Å), 2 Zn at 2.82 to 2.84 Å and 2 Sb at 2.87 to 2.88 Å", "Ti5": "10 Ti (2 at 2.53 to 2.59 and 8 at 3.07 to 3.17 Å), 3 Zn (1 at 2.81 and 2 at 2.83 Å) and 1 Sb at 2.90 Å", "Zn1 and Zn2": "12 Ti at 2.81 to 2.87 Å [icosahedron]", "Sb": "12 Ti (4 at 2.87, 4 at 2.88 and 4 at 2.90 Å) [icosahedron]"}, "lowest_mixture_of_other_formulas": [{"formula": "Ti2Zn", "space_group": "I4/mmm", "share_of_atoms": 0.562, "formation_energy_eV_per_atom": -0.18, "structure_is_from": "the Materials Project"}, {"formula": "Ti3Sb", "space_group": "Pm-3n", "share_of_atoms": 0.25, "formation_energy_eV_per_atom": -0.444, "structure_is_from": "the Materials Project"}, {"formula": "Ti", "share_of_atoms": 0.188}], "energy_above_that_mixture_meV_per_atom": 19}, "structure": {"cell": {"a": 5.072, "b": 5.113, "c": 10.183}, "sites": [["Ti", "2i", 0.2514, 0, 0], ["Ti", "2j", 0.2445, 0, 0.5], ["Ti", "2r", 0, 0.5, 0.1218], ["Ti", "2r", 0, 0.5, 0.3669], ["Ti", "4v", 0.5, 0.247, 0.2447], ["Zn", "1f", 0.5, 0.5, 0], ["Zn", "2q", 0, 0, 0.2495], ["Sb", "1h", 0.5, 0.5, 0.5]], "relaxed_in": "r²SCAN", "before_relaxation": {"source": "a calculated one from the Alexandria database", "space_group": "Pmmm", "cell": {"a": 5.092, "b": 5.104, "c": 10.208}, "sites": [["Ti", "2i", 0.2504, 0, 0], ["Ti", "2j", 0.2424, 0, 0.5], ["Ti", "2r", 0, 0.5, 0.1224], ["Ti", "2r", 0, 0.5, 0.3686], ["Ti", "4v", 0.5, 0.2475, 0.2444], ["Zn", "1f", 0.5, 0.5, 0], ["Zn", "2q", 0, 0, 0.2499], ["Sb", "1h", 0.5, 0.5, 0.5]]}}, "notes_on_the_results": {"notes": ["The magnetic order is undecided, since the lowest states are too close to rank with confidence. DFT often gives a metal weak moments that the real one lacks, so this one's may not be real."]}, "run_times": {"relaxation_and_ground_state": ["The learned potential PET-MAD, first guess at the structure, which DFT may not use (16 atoms): 9 s on 4 vCPUs (AMD EPYC).", "r²SCAN single point (16 atoms, 48 k-points, spin-polarised): 10 min on 4 vCPUs (AMD EPYC).", "r²SCAN single point, 2 runs (32 atoms, spin-polarised, light settings): 2.4 min (75 k-points) and 4.2 min (72 k-points) on 16 vCPUs (AMD EPYC).", "r²SCAN relaxation, 4 runs (spin-polarised, 5 steps): from 35 s (16 atoms, 144 k-points) to 2.6 min (32 atoms, 72 k-points) on 16 vCPUs (AMD EPYC), summing to 5.6 min.", "r²SCAN single point (16 atoms, 144 k-points, light settings): 19 s on 4 vCPUs (Intel Xeon).", "r²SCAN single point, 47 runs (spin-polarised): from 12 s (16 atoms, 144 k-points, light settings) to 3.1 min (32 atoms, 72 k-points, light settings) on 16 vCPUs, summing to 44 min.", "r²SCAN single point with band energies (32 atoms, 192 k-points, bands at 100 k-points, spin-polarised): 3.3 min on 16 vCPUs (Intel Xeon).", "r²SCAN single point with density of states (32 atoms, 32 k-points, 256-point k-mesh for the density of states, spin-polarised): 49 s on 16 vCPUs (AMD EPYC).", "r²SCAN+SOC single point with density of states (32 atoms, 32 k-points, 256-point k-mesh for the density of states): 3.4 min on 16 vCPUs (AMD EPYC).", "Together these used 18 vCPU-hours."]}}